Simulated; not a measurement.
{"formula": "Gd4N2Se3", "space_group": "C2/m", "property": "altermagnetism and spin splitting", "method": {"name": "r²SCAN", "program": "dft", "known_error": "Its classing of a given order agreed with a second analysis for all 137 antiferromagnets in our tests, so it is as sure as the calculated order and structure."}, "notes": ["The remaining notes are on the crystal's structure and ground state.", "The gap in r²SCAN is typically 20 to 30% too narrow, by our tests.", "r²SCAN can choose the wrong magnetic order, or give one to a crystal that really has none."], "caution": "The crystal's structure or ground state is in some doubt; see the notes after the results.", "values": {"is_altermagnet": false, "largest_spin_moment_within_a_sphere_μB": 6.84}, "structure": {"cell": {"a": 13.446, "b": 3.976, "c": 10.41, "beta": 130.22}, "sites": [["Gd", "4i", 0.2461, 0, 0.3612], ["Gd", "4i", 0.442, 0, 0.1501], ["N", "4i", 0.351, 0, 0.6384], ["Se", "2a", 0, 0, 0], ["Se", "4i", 0.1635, 0, 0.7699]], "relaxed_in": "r²SCAN", "starting_structure": "a calculated one, made by putting other elements into a structure from the Materials Project or the Crystallography Open Database and relaxing it with the learned potential PET-OMat"}, "ground_state": {"method": "r²SCAN", "program": "dft", "energy_above_hull_meV_per_atom": 0, "magnetic_order": "antiferromagnetic"}, "notes_on_the_results": {"notes": ["In the calculated order, spins are opposed in all of the Gd1–Gd1 pairs at 3.45 Å and in all of the Gd1–Gd2 pairs at 3.73 Å. An element's sites are numbered as they come in the structure. The real crystal's pattern can be another.", "It isn't an altermagnet, since an inversion takes one spin's atoms to the other's, which makes the two spins' bands the same at every k-point. None of the orders that were searched is one.", "The remaining notes are on the crystal's structure and ground state.", "In rougher runs, whose k-points may differ, another magnetic order lies only 2.5 meV per Gd above the one that is given, and has a gap in r²SCAN that is about 0.4 eV narrower."]}}